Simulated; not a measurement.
{"formula": "YbIn3", "space_group": "Pm-3m", "property": "relaxed structure and ground state", "method": {"name": "r²SCAN+rVV10", "program": "dft", "spin_orbit_shift_from": {"band gap": "r²SCAN+rVV10+SOC", "formation energy": "r²SCAN+rVV10+SOC"}, "in_general": "The crystal is relaxed with density functional theory in a plane-wave PAW code, using r²SCAN+rVV10, with spin. That is r²SCAN, a meta-GGA functional, with the nonlocal rVV10 term for dispersion forces. DFT starts from a learned potential's guess (PET-MAD or PET-OMat) where that lies near the starting structure, and from the starting structure too where the guess goes far. A few collinear magnetic orders are tried wherever a moment survives, and the relaxation keeps the starting symmetry unless such an order lowers it. All this is at 0 K, for perfectly ordered crystals, without zero-point energy, spin–orbit coupling or a Hubbard U.", "caveats": ["r²SCAN binds trivalent Yb too weakly, by about 0.6 eV for each Yb atom beyond its usual error, and divalent YbCl₂ by 0.4, in our tests against measurement. It also puts Yb's filled 4f levels too high, which narrows the gap of a compound of divalent Yb or closes it."]}, "notes": ["r²SCAN binds trivalent Yb too weakly, by about 0.6 eV for each Yb atom beyond its usual error, and divalent YbCl₂ by 0.4, in our tests against measurement. It also puts Yb's filled 4f levels too high, which narrows the gap of a compound of divalent Yb or closes it."], "structure": {"cell": {"a": 4.571}, "sites": [["Yb", "1a", 0, 0, 0], ["In", "3c", 0, 0.5, 0.5]], "relaxed_in": "r²SCAN+rVV10", "starting_structure": "a measured one from the Crystallography Open Database", "before_relaxation": {"space_group": "Pm-3m", "cell": {"a": 4.611}, "sites": [["Yb", "1a", 0, 0, 0], ["In", "3c", 0, 0.5, 0.5]]}}, "values": {"volume_Å3_per_atom": 23.88, "density_g_per_cm3": 9.0, "formation_energy_eV_per_atom": -0.509, "cohesive_energy_eV_per_atom": 3.05, "band_gap_eV": 0.0, "formation_energy_with_spin_orbit_eV_per_atom": -0.516, "band_gap_with_spin_orbit_eV": 0.0, "magnetic_order": "none"}, "measured": ["Measured at an unlisted temperature: a = 4.611 Å (Buschow et al., Journal of Chemical Physics 50, 137, 1969; COD 1537967). The relaxed volume is 2.6% smaller."], "notes_on_the_results": {"notes": ["Relaxed YbIn₃: space group Pm-3m, 4 atoms in the primitive cell, 23.88 Å³ per atom, 9.00 g/cm³", "Neighbours: Yb has 12 In at 3.23 Å [cuboctahedron]. In has 4 Yb at 3.23 Å and 8 In at 3.23 Å [cuboctahedron].", "Formation energy: −0.509 eV per atom, from fcc Yb (space group Fm-3m) and fcc In (space group Fm-3m).", "Magnetism: no moments. No lower state came from starting with parallel or opposed spins.", "Band gap (r²SCAN+rVV10): none, so it is a metal. The density of states at the Fermi level, averaged over about 0.1 eV, is 0.39 per eV per atom.", "In r²SCAN+rVV10 it is a metal with spin–orbit coupling and without it. The coupling raises the density of states at the Fermi level by 0.14 per eV per atom, to 0.53.", "In r²SCAN+rVV10 the coupling lowers the formation energy by 0.007 eV per atom, to −0.516."]}, "run_times": {"this_calculation": ["r²SCAN+rVV10 single point, 8 runs: from 6 s (4 atoms, 500 k-points, spin-polarised, light settings) to 45 s (8 atoms, 250 k-points, spin-polarised, light settings) on 4 vCPUs, summing to 2.2 min.", "r²SCAN+rVV10 relaxation (4 atoms, 500 k-points, 5 steps): 19 s on 4 vCPUs (AMD EPYC).", "r²SCAN+rVV10 relaxation (4 atoms, 2,916 k-points, 4 steps): 10 s on 16 vCPUs (AMD EPYC).", "r²SCAN+rVV10 single point with band energies (4 atoms, 500 k-points, bands at 91 k-points): 7 s on 4 vCPUs (AMD EPYC).", "r²SCAN+rVV10 single point with density of states (4 atoms, 1,458 k-points): 10 s on 4 vCPUs (AMD EPYC).", "r²SCAN+rVV10+SOC single point with density of states (4 atoms, 1,458 k-points): 18 s on 16 vCPUs (AMD EPYC).", "Together these used 19 vCPU-minutes."]}}